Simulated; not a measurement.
{"formula": "K2TlInSe4", "space_group": "I-4", "property": "effective masses", "method": {"name": "r²SCAN+rVV10 without spin–orbit coupling or phonons, as the bare bands' conductivity masses, averaged over each edge's carriers at 300 K", "program": "The DFT code and BoltzTraP2 26.3.1", "known_error": "In our tests against HSE06 with spin–orbit coupling, r²SCAN's mean masses were 8% off for the electrons of 12 semiconductors and 13% off for the holes of nine, which were mostly too light."}, "notes": ["A carrier's mass is the harmonic mean over directions.", "The distance to the next band is the least at one k-point, among the states within 0.1 eV of the edge.", "Spin–orbit coupling on its heavy atoms can change the masses markedly.", "The remaining notes are on the crystal's structure and ground state.", "The gap in r²SCAN+rVV10 is typically 20 to 30% too narrow, by our tests."], "structure": {"cell": {"a": 7.619, "c": 8.837}, "sites": [["K", "2a", 0, 0, 0], ["K", "2c", 0, 0.5, 0.25], ["Tl", "2b", 0, 0, 0.5], ["In", "2d", 0, 0.5, 0.75], ["Se", "8g", 0.1862, 0.2549, 0.6273]], "relaxed_in": "r²SCAN+rVV10", "starting_structure": "a calculated one from the Alexandria database"}, "values": {"electron_mass_mₑ": 0.34, "electron_masses_by_direction_mₑ": {"in the ab plane": 0.35, "along c": 0.34}, "electron_density_of_states_mass_mₑ": 0.32, "effective_density_of_conduction_states_at_300_K_per_cm3": 4.6e+18, "conduction_bottom_at": "Γ", "distance_to_the_next_conduction_band_eV": 1.74, "hole_mass_mₑ": 0.65, "hole_masses_by_direction_mₑ": {"in the ab plane": 1.1, "along c": 0.35}, "hole_density_of_states_mass_mₑ": 0.72, "effective_density_of_valence_states_at_300_K_per_cm3": 1.5e+19, "valence_top_at": "Γ", "distance_to_the_next_valence_band_eV": 0.73}, "ground_state": {"method": "r²SCAN+rVV10", "program": "dft", "energy_above_hull_meV_per_atom": 58, "magnetic_order": "none"}, "run_times": {"this_property": ["r²SCAN+rVV10 single point with band energies (8 atoms, 45 k-points, bands at 32 k-points): 16 s on 4 vCPUs (Intel Xeon).", "r²SCAN+rVV10 single point with band energies, 5 runs (8 atoms, 45 k-points): from 5 s (bands at 77 k-points) to 11 s (bands at 320 k-points) on 16 vCPUs, summing to 42 s.", "BoltzTraP2, band interpolation and Boltzmann transport (8 atoms, 2 bands, 272 irreducible k-points): 8 s on 4 vCPUs (AMD EPYC).", "Together these used 13 vCPU-minutes."]}}